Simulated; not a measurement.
{"material": "amorphous SiO₂/largely crystalline HfO₂ with an oxide layer of 75% Sr and 25% Al", "family": "dipole layers between amorphous silica and largely crystalline hafnia", "design": {"dopant": "Al", "codopant": "Sr", "share": 75}, "added_cations_1e14_per_cm2": {"Al": 1.81, "Sr": 5.44}, "method": "Learned potentials made this structure. NEP89 quenched the two films, and PET-MAD relaxed them, and then, with every mass set to 25 u, melted the middle of the stack at 5000 K, held it at 3200 K for 4.5 ps, cooled it to 1400 K in 9 ps and then to 100 K, and relaxed it. r²SCAN at 500 eV (PAW, Γ point, dipole correction) then relaxed it for up to 12 steps, towards 0.12 eV/Å. Atoms tagged 0 stayed where the potentials put them, and those tagged 2 moved as one body. The undoped stacks' and crystalline oxides' values were calculated beforehand in the DFT code, with the same PAW files. A threshold shift is the vacuum step of a blank, which is the same stack with a layer of HfO₂, less this stack's.", "check_against_measurements": "This method missed its check: for six elements, differences between mean shifts were 0.32 V off, where 0.25 was allowed and predicting no change gives 0.44. That supports a large change's direction, and not its size. The other quantities are unchecked. Measured with Al alone, in other stacks: +40 mV for each 10¹⁴/cm² (Suarez-Segovia et al., IEEE Electron Device Letters), and +0.12 V for 0.56 nm of its oxide (Zheng et al., IEEE Transactions on Electron Devices, 2022). Measured with Sr alone, in other stacks: the most negative of five caps of unknown dose (Kirsch et al., Applied Physics Letters, 2008), whose shifts were 0.25 to 0.6 V in size (Sivasubramani et al., VLSI Symposium 2007).", "limits": "There is no silicon channel, gate metal or fixed charge, and the layer was put at the interface by hand. The potentials have no explicit long-range electrostatics. PET-MAD's energies favour large dipoles more than r²SCAN's do, so it probably exaggerates differences between layers. The slab's free faces can set its gap. The melt's height is fixed by an assumed volume for each oxide, which the added thickness mostly repeats.", "note": "This is one small glass. Its step scatters from glass to glass by 0.6 to 1.2 V, depending on the layer, so only the mean of many is a prediction. A state's shares are as the DFT code divides it among the atoms, and another division would give other shares.", "zero_of_the_shifts": "The blank only adds HfO₂ to HfO₂, which should shift nothing, yet its vacuum step lies 0.26 ± 0.05 V from that of the stack with no layer, for an unknown cause. So the zero of these shifts is unsure by about that much, and those from the blank were mostly more negative than the measured ones.", "threshold_shift_of_all_cells_V": {"mean": -0.864, "standard_error": 0.083, "cells": 128, "mean_from_the_stack_with_no_layer": -0.599}, "r2SCAN": {"vacuum_step_hafnia_less_silica_eV": 0.786, "slab_gap_eV": 3.308, "highest_filled_state_shares": {"Si": 0.0, "O": 0.95, "Hf": 0.05, "Al": 0.0, "Sr": 0.0}, "lowest_empty_state_shares": {"Si": 0.23, "O": 0.68, "Hf": 0.0, "Al": 0.01, "Sr": 0.07}, "threshold_shift_V": -2.651, "largest_force_left_eV_per_angstrom": 0.101, "dopants": {"Al": {"effective_coordination_number": 3.94, "oxygen_bond_angstrom": 1.764, "share_of_its_oxygens_on_Si": 0.57, "share_of_its_oxygens_on_Hf": 0.29}, "Sr": {"effective_coordination_number": 5.45, "oxygen_bond_angstrom": 2.541, "share_of_its_oxygens_on_Si": 0.5, "share_of_its_oxygens_on_Hf": 0.57}}, "Si_O_Si_bridges": 43, "oxygens_on_one_Si": 10, "O_O_bonds": 0}, "structure_from_the_learned_potentials": {"cell_angstrom": [10.5, 10.5, 29.0], "elements": "Si O O O O Si O Si O O O O O O O O Si O O O O Si Si O Si Si Si Si O O O O O O O O O Si O O O Si Si O O O Si O Si Si Si Si O O Si O O O O O O O Si Si O O Si Si O Si O O O O O O O Hf O O O O O O Hf Hf Hf Hf Hf Hf Hf O O Hf Hf Hf Hf Hf Hf Hf Hf Hf Hf O O O O O Hf O O O Hf O O Hf O O O O O O O O O O O O O Hf O O Hf O O O O O Hf O O O O O Al Al Sr O O O Sr O Sr O O Sr O O Sr O Sr", "tags": "00000110011001011111111110001000100000011011111001110100100101001111111022111212111212111222212111111221221221112122111222122212221122221112211211111111111111111", "positions_angstrom": [[9.438, 1.567, 7.384], [3.667, 6.087, 7.544], [10.252, 8.343, 5.764], [7.912, 2.169, 7.537], [0.241, 3.894, 8.665], [2.169, 6.893, 11.508], [5.041, 9.882, 12.967], [0.986, 3.529, 7.292], [6.335, 0.138, 7.299], [6.481, 5.347, 11.533], [4.835, 10.041, 10.41], [3.45, 8.221, 9.067], [4.907, 9.695, 5.407], [1.478, 1.901, 10.949], [9.073, 8.654, 8.263], [0.031, 2.895, 12.928], [10.037, 8.113, 12.481], [7.782, 10.469, 12.749], [1.385, 6.106, 10.205], [6.744, 8.953, 14.691], [10.18, 9.496, 13.29], [6.269, 6.666, 10.699], [8.328, 0.882, 11.529], [1.006, 7.423, 12.475], [0.029, 5.211, 9.699], [6.342, 1.71, 7.654], [2.511, 9.424, 8.477], [1.383, 8.343, 5.967], [3.014, 5.702, 12.216], [2.467, 2.821, 7.414], [5.47, 8.047, 7.347], [5.261, 2.635, 6.838], [7.271, 0.556, 10.363], [9.355, 0.16, 6.603], [1.267, 4.969, 6.618], [10.402, 2.577, 6.528], [9.43, 6.233, 9.004], [3.481, 10.419, 5.819], [10.253, 1.352, 8.778], [1.64, 10.202, 9.614], [5.14, 6.313, 9.55], [2.72, 5.62, 6.297], [6.518, 10.259, 13.756], [9.834, 4.591, 11.042], [5.597, 1.895, 9.116], [5.699, 7.789, 11.744], [1.41, 2.196, 12.57], [7.583, 8.795, 6.018], [6.082, 9.27, 6.483], [5.678, 0.966, 10.473], [4.609, 9.0, 11.651], [8.92, 7.681, 9.529], [2.229, 6.995, 5.533], [9.847, 0.47, 11.106], [9.071, 9.065, 6.674], [2.196, 9.582, 5.248], [1.49, 0.828, 13.472], [1.453, 8.596, 7.573], [3.56, 4.339, 5.63], [7.368, 7.468, 9.854], [3.37, 10.364, 7.459], [9.62, 8.222, 10.894], [4.518, 7.212, 8.356], [3.714, 2.834, 6.317], [9.88, 1.066, 15.2], [8.734, 4.506, 13.553], [0.335, 10.486, 14.399], [9.28, 3.685, 12.276], [2.598, 3.197, 13.072], [0.556, 0.837, 10.077], [5.146, 1.868, 11.664], [3.457, 1.497, 5.388], [0.298, 9.674, 21.725], [3.802, 1.9, 21.933], [6.33, 4.534, 15.302], [4.247, 5.882, 18.973], [2.215, 1.477, 16.403], [7.3, 0.428, 23.314], [3.884, 9.777, 15.665], [7.296, 9.674, 21.727], [0.053, 7.738, 17.859], [0.042, 2.716, 17.79], [1.929, 3.048, 20.185], [5.548, 6.835, 23.745], [7.499, 4.355, 19.463], [3.8, 0.426, 23.313], [0.223, 0.82, 17.162], [7.402, 9.477, 19.502], [8.708, 6.864, 17.669], [2.049, 8.265, 22.21], [9.049, 3.018, 22.229], [9.047, 4.392, 23.699], [2.05, 1.578, 23.749], [5.604, 8.972, 16.391], [5.549, 8.265, 22.209], [0.278, 9.006, 19.351], [3.334, 0.286, 17.545], [5.309, 5.219, 16.739], [3.909, 7.68, 19.583], [3.546, 3.972, 19.383], [5.8, 1.912, 18.541], [7.298, 5.685, 23.324], [3.798, 5.685, 23.323], [5.599, 3.442, 20.015], [9.048, 6.834, 23.745], [5.547, 9.639, 23.676], [5.101, 7.099, 16.041], [2.047, 4.392, 23.698], [5.55, 3.017, 22.23], [4.289, 3.641, 17.5], [7.319, 8.512, 17.667], [6.958, 0.828, 19.608], [0.298, 5.684, 23.323], [3.821, 1.651, 18.93], [3.797, 4.425, 21.744], [0.3, 0.428, 23.313], [5.49, 0.341, 17.337], [0.919, 9.665, 15.642], [2.018, 8.127, 20.089], [0.298, 4.426, 21.743], [5.548, 4.393, 23.698], [7.299, 4.427, 21.743], [9.002, 6.112, 15.888], [0.299, 1.903, 21.934], [9.052, 9.637, 23.678], [2.047, 6.834, 23.743], [5.701, 8.413, 20.075], [3.799, 7.148, 21.928], [0.298, 7.148, 21.926], [9.049, 8.264, 22.21], [8.977, 3.144, 20.128], [9.471, 10.373, 18.434], [2.051, 3.017, 22.229], [9.05, 1.577, 23.751], [7.298, 7.148, 21.927], [7.301, 1.903, 21.935], [8.271, 2.492, 11.828], [6.895, 5.783, 18.067], [0.256, 3.941, 19.435], [5.552, 1.577, 23.752], [2.05, 9.64, 23.678], [3.832, 8.713, 17.934], [8.967, 8.308, 20.066], [3.794, 9.673, 21.725], [2.516, 4.931, 13.748], [9.738, 5.787, 14.339], [1.821, 3.832, 16.42], [9.107, 7.097, 13.299], [7.213, 3.158, 17.848], [6.298, 1.088, 14.597], [4.512, 3.973, 10.885], [3.476, 5.13, 15.171], [3.936, 1.326, 14.3], [1.546, 10.303, 18.376], [3.166, 8.234, 11.558], [7.883, 2.772, 15.445], [9.288, 5.426, 18.998], [1.815, 4.88, 18.505], [2.3, 7.725, 16.119], [0.921, 5.344, 14.409], [6.68, 6.445, 13.903]]}, "structure_after_r2SCAN": {"cell_angstrom": [10.5, 10.5, 29.0], "elements": "Si O O O O Si O Si O O O O O O O O Si O O O O Si Si O Si Si Si Si O O O O O O O O O Si O O O Si Si O O O Si O Si Si Si Si O O Si O O O O O O O Si Si O O Si Si O Si O O O O O O O Hf O O O O O O Hf Hf Hf Hf Hf Hf Hf O O Hf Hf Hf Hf Hf Hf Hf Hf Hf Hf O O O O O Hf O O O Hf O O Hf O O O O O O O O O O O O O Hf O O Hf O O O O O Hf O O O O O Al Al Sr O O O Sr O Sr O O Sr O O Sr O Sr", "tags": "00000110011001011111111110001000100000011011111001110100100101001111111022111212111212111222212111111221221221112122111222122212221122221112211211111111111111111", "positions_angstrom": [[9.438, 1.567, 7.384], [3.667, 6.087, 7.544], [10.252, 8.343, 5.764], [7.912, 2.169, 7.537], [0.241, 3.894, 8.665], [2.154, 6.751, 11.556], [4.96, 9.771, 12.938], [0.986, 3.529, 7.292], [6.335, 0.138, 7.299], [6.54, 5.273, 11.444], [4.826, 9.926, 10.383], [3.45, 8.221, 9.067], [4.907, 9.695, 5.407], [1.453, 1.788, 10.979], [9.073, 8.654, 8.263], [-0.012, 2.729, 12.901], [10.009, 7.956, 12.468], [7.698, 10.219, 12.587], [1.367, 6.009, 10.238], [6.639, 8.736, 14.586], [10.099, 9.383, 13.17], [6.28, 6.615, 10.662], [8.286, 0.69, 11.438], [0.994, 7.3, 12.509], [-0.004, 5.175, 9.712], [6.342, 1.71, 7.654], [2.511, 9.424, 8.477], [1.383, 8.343, 5.967], [2.971, 5.545, 12.285], [2.467, 2.821, 7.414], [5.47, 8.047, 7.347], [5.261, 2.635, 6.838], [7.263, 0.423, 10.222], [9.355, 0.16, 6.603], [1.267, 4.969, 6.618], [10.402, 2.577, 6.528], [9.43, 6.233, 9.004], [3.481, 10.419, 5.819], [10.253, 1.352, 8.778], [1.635, 10.172, 9.6], [5.139, 6.29, 9.521], [2.72, 5.62, 6.297], [6.484, 10.064, 13.675], [9.793, 4.462, 10.998], [5.577, 1.838, 9.102], [5.687, 7.69, 11.73], [1.379, 2.008, 12.61], [7.583, 8.795, 6.018], [6.082, 9.27, 6.483], [5.678, 0.844, 10.422], [4.581, 8.883, 11.633], [8.899, 7.662, 9.516], [2.229, 6.995, 5.533], [9.811, 0.309, 11.021], [9.071, 9.065, 6.674], [2.196, 9.582, 5.248], [1.44, 0.632, 13.486], [1.453, 8.596, 7.573], [3.56, 4.339, 5.63], [7.343, 7.466, 9.812], [3.37, 10.364, 7.459], [9.623, 8.107, 10.884], [4.518, 7.212, 8.356], [3.714, 2.834, 6.317], [9.796, 0.809, 15.15], [8.653, 4.326, 13.436], [0.26, 10.258, 14.355], [9.247, 3.504, 12.199], [2.562, 2.99, 13.151], [0.53, 0.771, 10.071], [5.209, 1.73, 11.639], [3.457, 1.497, 5.388], [0.206, 8.86, 21.496], [3.71, 1.086, 21.704], [6.102, 4.104, 15.073], [4.1, 5.263, 18.64], [2.024, 0.96, 16.337], [7.209, -0.387, 23.085], [3.604, 9.166, 15.522], [7.205, 8.859, 21.498], [-0.058, 7.144, 17.651], [-0.116, 2.154, 17.659], [1.825, 2.331, 19.96], [5.457, 6.02, 23.516], [7.414, 3.676, 19.274], [3.708, -0.388, 23.083], [-0.002, 0.259, 17.128], [7.296, 8.83, 19.351], [8.532, 6.306, 17.643], [1.957, 7.451, 21.98], [8.958, 2.204, 22.0], [8.956, 3.578, 23.469], [1.958, 0.763, 23.52], [5.426, 8.502, 16.236], [5.457, 7.45, 21.98], [0.166, 8.327, 19.219], [3.123, -0.275, 17.412], [5.076, 4.749, 16.547], [3.828, 7.031, 19.374], [3.429, 3.286, 19.169], [5.655, 1.357, 18.207], [7.206, 4.87, 23.095], [3.706, 4.87, 23.094], [5.503, 2.809, 19.759], [8.956, 6.019, 23.515], [5.456, 8.824, 23.447], [5.128, 6.635, 15.793], [1.955, 3.578, 23.469], [5.458, 2.202, 22.001], [4.218, 3.006, 17.239], [7.125, 7.96, 17.508], [6.519, 0.062, 19.316], [0.207, 4.869, 23.093], [3.697, 1.074, 18.751], [3.705, 3.61, 21.515], [0.208, -0.387, 23.083], [5.193, 0.022, 16.812], [0.676, 9.275, 15.547], [1.909, 7.401, 19.854], [0.206, 3.611, 21.514], [5.457, 3.578, 23.469], [7.208, 3.612, 21.514], [8.793, 5.691, 15.775], [0.207, 1.088, 21.705], [8.96, 8.823, 23.448], [1.956, 6.019, 23.514], [5.653, 7.615, 19.883], [3.707, 6.334, 21.698], [0.206, 6.333, 21.697], [8.957, 7.449, 21.98], [8.887, 2.433, 19.922], [9.28, 9.752, 18.429], [1.959, 2.202, 22.0], [8.958, 0.762, 23.522], [7.207, 6.333, 21.697], [7.209, 1.088, 21.706], [8.259, 2.303, 11.734], [6.785, 5.139, 17.892], [0.154, 3.329, 19.327], [5.46, 0.762, 23.522], [1.958, 8.825, 23.448], [3.828, 8.209, 17.818], [8.845, 7.494, 19.791], [3.702, 8.858, 21.495], [2.433, 4.716, 13.776], [9.646, 5.566, 14.275], [1.558, 3.293, 16.255], [9.089, 6.931, 13.279], [7.216, 2.482, 17.668], [6.339, 0.931, 14.447], [4.604, 3.854, 11.047], [3.268, 4.837, 15.277], [3.944, 1.036, 14.533], [1.36, 9.678, 18.246], [3.158, 8.072, 11.535], [7.879, 2.566, 15.332], [9.184, 4.781, 18.841], [1.708, 4.229, 18.36], [1.998, 7.256, 16.044], [0.825, 5.152, 14.356], [6.685, 6.152, 13.897]]}, "run_times": ["melt and quench of 2 cells with the learned potential PET-MAD, 64 runs (161 atoms): 2,512 to 5,317 s each on 4 vCPUs (AMD EPYC, Intel Xeon).", "r²SCAN relaxation, 128 runs (161 atoms): 124 to 1,238 s each on 16 vCPUs (AMD EPYC, Intel Xeon).", "HSE06 single point, 4 runs (161 atoms): 548 to 778 s each on 16 vCPUs (AMD EPYC, Intel Xeon)."]}